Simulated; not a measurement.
{"formula": "Hf3NbFe4", "space_group": "P4/mmm", "property": "magnetocrystalline anisotropy and orbital moments", "method": {"name": "r²SCAN with spin–orbit coupling, in the projected form, by second variation, summed by tetrahedra", "program": "dft", "known_error": "On 20 ferromagnetic metals in our tests, given their measured structures and orders, it had the measured easy direction for 16 and the anisotropy constant within a factor of two for 10, but another order can reverse its sign. r²SCAN has no unique form for spins that can tilt. On 60 random magnets with small cells, in the DFT code but with smearing, older PAW data and coarser k-meshes, the spin–orbit part in its multicollinear form, which we trust less, differed from the projected form's by a median of 21%, and had the other sign for 6. In the projected form, second variation came within 10% of self-consistent runs for 56 of the 58 of those that had both."}, "notes": ["In the calculated order, spins are parallel out to 2.96 Å, and opposed in half of the Fe1–Fe1 pairs at 3.11 Å and in half of the Fe2–Fe2 pairs at 3.11 Å. An element's sites are numbered as they come in the structure. The real crystal's pattern can be another.", "With so heavy an element, second variation can be a third off a self-consistent result.", "The anisotropy is for 0 K, and includes the dipolar energy. We haven't tested the orbital moments against measurements.", "The remaining notes are on the crystal's structure and ground state.", "r²SCAN puts the magnetic metals Cr, Fe and Co too low in energy beside many of their compounds, so one that has been made can seem unstable, most of all where that element is among its competing phases.", "r²SCAN can give a metal moments that are too large, or that the real one lacks, and can choose the wrong order."], "caution": "The crystal's structure or ground state is in some doubt; see the notes after the results.", "values": {"anisotropy_constant_MJ_per_m3": 0.94, "anisotropy_energy_meV_per_magnetic_atom": 0.18, "easy_axis": "b", "direction_is_clear_of_the_k_point_error": true, "orbital_moments_μB": {"spins along b": {"Fe1": 0.012, "Fe2": 0.025}, "spins along a": {"Fe1": 0.01, "Fe2": 0.021}}}, "structure": {"cell": {"a": 3.11, "c": 12.601}, "sites": [["Hf", "1a", 0, 0, 0], ["Hf", "2g", 0, 0, 0.2505], ["Nb", "1b", 0, 0, 0.5], ["Fe", "2h", 0.5, 0.5, 0.1265], ["Fe", "2h", 0.5, 0.5, 0.3825]], "relaxed_in": "r²SCAN", "starting_structure": "a calculated one from the Alexandria database"}, "ground_state": {"method": "r²SCAN", "program": "dft", "energy_above_hull_meV_per_atom": 107, "magnetic_order": "antiferromagnetic"}, "notes_on_the_results": {"notes": ["Spin–orbit coupling is added to the collinear state by second variation. In r²SCAN the spin moments within atomic spheres are Fe1 ±1.14, Fe2 ±1.51 μB.", "The easiest direction is b. Spins along a cost 0.179 meV per magnetic atom more, and along c, the hardest, 0.181. The barrier between the first two is K = 0.94 MJ/m³, to within about 0.04 from the k-points and how they are summed. The order has less symmetry than the crystal, and this is for the domain whose spins are reversed by the shortest step along b and kept by that along a.", "In meV per magnetic atom, the energy along a less that along b is made of +0.210 from spin–orbit coupling in second variation with smearing, −0.017 from removing the smearing and −0.015 from the dipolar fields between the atoms (without a sample's shape). Half the change in each element's spin–orbit energy is Hf +0.163, Nb +0.028, Fe +0.009. That splits what two elements cause together equally between them, and would add up to the first part if second order were exact.", "Orbital moments are means over a site's atoms, projected on orthogonalised (Löwdin) atomic orbitals, in second variation, and positive where parallel to the atom's spin.", "The dipolar part is summed over the spin density of the run without spin–orbit coupling. It leaves out each atom's field on itself, taking an atom to be all the points that lie nearest to it. With touching spheres as the atoms, it would be −0.013 meV per magnetic atom, in place of −0.015.", "In its projected form, r²SCAN sees the spin density only along the direction that is being tested, so a tilt of the spins away from that direction has no exchange field.", "The finest k-mesh has 3,888 points. The directions' energies are summed on it by tetrahedra, which have no smearing but converge more slowly with the k-mesh. The density, the spin and orbital moments and the elements' shares have a Gaussian smearing of 0.1 eV. The PAW data and the cutoff, of 561 eV, are the defaults of the DFT code.", "The remaining notes are on the crystal's structure and ground state.", "In its magnetic order, a distortion strains the crystal by up to 0.9%, which is averaged out in the structure that is given."]}, "run_times": {"this_property": ["r²SCAN single point (16 atoms, 144 k-points, spin-polarised): 45 s on 8 vCPUs (Intel Xeon).", "NumPy and SciPy, dipolar sum over the spin density: 7 s on 8 vCPUs (Intel Xeon).", "r²SCAN single point with force-theorem magnetic anisotropy, continued from the converged state, 2 runs (16 atoms, 144 k-points, spin-polarised): 8.8 min (1,152-point k-mesh for the non-self-consistent bands) and 18 min (3,888-point k-mesh for the non-self-consistent bands) on 8 vCPUs (Intel Xeon).", "Together these used 3.7 vCPU-hours."]}}